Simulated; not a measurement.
{"formula": "RbCeAgS3", "space_group": "Cmcm", "property": "band gap", "method": {"name": "HSE06, without phonons or spin–orbit coupling, but for the values that name the coupling", "program": "dft", "known_error": "In our three tests on gaps that end in an empty f level, HSE06 without spin–orbit coupling lay 0 to 1.1 eV above the measured optical gap."}, "notes": ["HSE06's band edges were sought on its k-mesh, at points where the ground state's bands lie at or near their edges, and where its own levels pointed to a narrower gap. So a place that symmetry doesn't fix is usually taken from those bands, and is only rough.", "The change that spin–orbit coupling makes to the gap is from HSE06 made self-consistent with it.", "Coordinates of k are in the reciprocal axes of the conventional cell.", "The remaining notes are on the crystal's structure and ground state.", "r²SCAN leaves the 4f electron of trivalent Ce at the Fermi level, which can make an insulator a metal. A partly filled 4f shell has several states in r²SCAN, and a calculation can end in one that is up to 0.1 eV per atom above the lowest."], "caution": "The crystal's structure or ground state is in some doubt; see the notes after the results.", "values": {"band_gap_eV": 1.89, "gap_type": "indirect", "valence_top_at": "near k = (0, 1, 0.25)", "conduction_bottom_at": "near k = (0.44, 0, 0)", "least_direct_gap_eV": 2.08, "least_direct_gap_at": "near k = (0, 1, 0.12)", "band_gap_with_spin_orbit_eV": 1.77, "conduction_bottom_with_spin_orbit_at": "zone-boundary point k = (0.5, 0.5, 0)", "least_direct_gap_with_spin_orbit_eV": 1.93}, "structure": {"cell": {"a": 4.137, "b": 14.254, "c": 10.54}, "sites": [["Rb", "4c", 0, 0.2585, 0.25], ["Ag", "4c", 0, 0.5432, 0.25], ["Ce", "4a", 0, 0, 0], ["S", "4c", 0, 0.9394, 0.25], ["S", "8f", 0, 0.376, 0.5421]], "relaxed_in": "r²SCAN+rVV10", "starting_structure": "a calculated one, made by putting other elements into a structure from the Materials Project or the Crystallography Open Database and relaxing it with the learned potential PET-OMat"}, "ground_state": {"method": "r²SCAN+rVV10", "program": "dft", "energy_above_hull_meV_per_atom": 0, "band_gap_eV": 1.06, "magnetic_order": "none"}, "notes_on_the_results": {"notes": ["The remaining notes are on the crystal's structure and ground state.", "Its Ce comes out tetravalent, with no moment, which is doubtful in a compound without N, O, F or Cl: in our tests Ce was trivalent in all 30 such compounds that had a gap and a measured structure, though most of their formulas ask for that. So the real crystal, if it exists, may have moments on Ce, and then a narrower gap or none, whatever the method's usual error."]}, "run_times": {"this_property": ["HSE06 single point with band energies, 2 runs (12 atoms): 47 s (12 k-points, bands at 6 k-points) and 2.9 min (81 k-points, bands at 8 k-points) on 16 vCPUs (AMD EPYC).", "r²SCAN+SOC single point with band energies (12 atoms, 24 k-points, with a search for the band edges over many further k-points): 8 s on 16 vCPUs (AMD EPYC).", "HSE06+SOC single point with band energies (12 atoms, 12 k-points, bands at 3 k-points): 4.2 min on 16 vCPUs (AMD EPYC).", "r²SCAN single point, 2 runs (12 atoms): 8 s (48 k-points) and 27 s (144 k-points) on 4 vCPUs.", "r²SCAN single point with band energies, 4 runs (12 atoms, 48 k-points): from 9 s (bands at 7 k-points) to 22 s (bands at 53 k-points) on 4 vCPUs, summing to 60 s.", "Together these used 2.2 vCPU-hours."]}}